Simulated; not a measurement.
{"formula": "Ra2CrTaO6", "space_group": "Fm-3m", "property": "band gap", "method": {"name": "HSE06, without phonons or spin–orbit coupling, but for the values that name the coupling", "program": "dft", "known_error": "In our tests on 44 magnetic insulators of 3d metals, HSE06 missed the measured gap, mostly an edge of absorption, by 0.7 eV on average, and was usually too wide."}, "notes": ["Whether the gap is direct is judged in the zone of the magnetic cell, which is twice as large as the crystal's primitive cell and folds its bands.", "Excitations within a partly filled d shell can absorb light far below this gap.", "That is with the moments along c, and is only an estimate, since a magnet's band edges may be other states in the two methods.", "The remaining notes are on the crystal's structure and ground state.", "Nearly all the compounds of Ra from which the hull is built are copies of like elements' compounds, so a missing competing phase is likelier than usual.", "r²SCAN+U can choose the wrong magnetic order, or give one to a crystal that really has none."], "caution": "The crystal's structure or ground state is in some doubt; see the notes after the results.", "structure": {"cell": {"a": 8.171}, "sites": [["Ra", "8c", 0.25, 0.25, 0.25], ["Cr", "4a", 0, 0, 0], ["Ta", "4b", 0.5, 0.5, 0.5], ["O", "24e", 0.2533, 0, 0]], "relaxed_in": "r²SCAN+U (U = 1 eV on Cr)", "starting_structure": "a guess, made by putting other elements into a known structure and scaling its cell"}, "values": {"band_gap_eV": 4.12, "gap_type": "indirect", "least_direct_gap_eV": 4.19, "band_gap_with_spin_orbit_eV": 4.11, "sizes_of_the_largest_moments_within_atomic_spheres_μB": {"Cr": 2.52}}, "ground_state": {"method": "r²SCAN+U", "program": "dft", "energy_above_hull_meV_per_atom": 28, "band_gap_eV": 2.68, "band_gap_with_spin_orbit_eV": 2.67, "magnetic_order": "antiferromagnetic"}, "notes_on_the_results": {"notes": ["The gap with spin–orbit coupling is HSE06's, less the 0.01 eV that the coupling takes from the gap in r²SCAN+U on this structure.", "The remaining notes are on the crystal's structure and ground state.", "The crystal lies 28 meV per atom above another structure of this formula, one built by analogy with a form of Ba₂CrTaO₆, in space group P6_3/mmc.", "In rougher runs, whose k-points may differ, another magnetic order lies only 0.8 meV per Cr above the one that is given, and has a gap in r²SCAN+U that is about 0.4 eV wider."]}, "run_times": {"this_property": ["HSE06 single point with band energies (20 atoms, 32 k-points, bands at 3 k-points, spin-polarised): 56 s on 32 vCPUs (Intel Xeon)."]}}